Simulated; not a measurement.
{"formula": "SrBi2O6", "space_group": "P-31m", "property": "point defect", "of": {"defect": "Er on Sr's site"}, "method": {"name": "HSE06 supercell at one k-point, with the atoms held where r²SCAN left them after a search in PBEsol, and corrected for its size, with the 4f electrons of Er held in the core, as many as Er³⁺ has", "program": "VASP 6.6.1, with our DFT code for the band gap and the permittivities, and pydefect 0.10.1 for the correction", "known_error": "This sort of defect wasn't checked systematically, but donors' levels deeper than 0.1 eV were 0.3 eV from measured ones on average, and anion vacancies' 0.5 eV; any level at which the 4f shell of Er gains or loses an electron is missing, and so is any charge that needs one."}, "notes": ["Charges from +1 to −1 were calculated, in a supercell of 54 atoms whose images lie 9.6 Å apart. There, at one mean-value k-point, away from Γ, VASP relaxed seven defect structures with PBEsol, and then, with r²SCAN, the best at each charge that the defect held. A relaxation stops, often at its first step in the second functional, once it is predicted to gain under 4 meV more in the first or 8 meV in the second, and that gain is counted. One that runs out of steps may have up to 50 meV left. The size correction (after Kumagai and Oba) uses a static permittivity of 7.7 to 12.4 by axis.", "In such a compound of Bi, HSE06's gap may be too wide as well as too narrow, and the levels' depths err with it.", "The remaining notes are on the crystal's structure and ground state.", "The gap in r²SCAN is typically 20 to 30% too narrow, by our tests."], "caution": "Some of these results are doubtful; see the notes after them.", "values": {"host_band_gap_eV": 2.77, "stable_charges": [1, 0], "further_charges_may_be_stable": true, "transition_levels": [{"charges": "+1/0", "above_valence_band_eV": null, "below_conduction_band_eV": null}]}, "structure": {"cell": {"a": 5.571, "c": 5.369}, "sites": [["Sr", "1a", 0, 0, 0], ["Bi", "2d", "1/3", "2/3", 0.5], ["O", "6k", 0.3706, 0, 0.2831]], "relaxed_in": "r²SCAN", "starting_structure": "a measured one from the Crystallography Open Database"}, "ground_state": {"method": "r²SCAN", "program": "our DFT code", "energy_above_hull_meV_per_atom": 21, "magnetic_order": "none"}, "notes_on_the_results": {"notes": ["VASP then ran HSE06 on two of the defect's structures and on the perfect cell, with the atoms held. Those are the states that were stable in r²SCAN or might become so, and the hybrid hasn't tested any other charge. The valence-band top is the perfect cell's highest level, moved by r²SCAN's step from its k-point to the true top, and the gap of 2.8 eV is HSE06's by our DFT code. These values leave out spin–orbit coupling, which widens the ground state's gap by 0.04 eV.", "As the Fermi level rises through the gap, the defect's charge goes from +1 to 0. (+1/0) isn't settled: at a charge of 0, the search for a trapped electron found only one that has at most a quarter of its orbital on any one atom, and whose depth this method can't give. It isn't known whether the defect can turn negative.", "Counting from the valence-band top, the study from r²SCAN's energies, in the same gap, has (+1/0) not settled.", "At a charge of +1, it has 6 O at 2.38 Å, where Sr had 6 O at 2.56 Å.", "In HSE06 some of the charge is in a band at a charge of 0, so that state is left out.", "The 4f electrons of Er are held in the core, so any band edge, level or trapping that they would bring is left out. At a charge of −1 the extra electrons spread widely from each of the search's usual starting structures that settled in PBEsol, whose conduction band lies too low. So three distorted starting structures were relaxed again at a k-point where that band lies 0.57 eV higher. None gave a settled structure with those electrons localised in the gap. A DX centre isn't ruled out.", "These further numbers aren't settled. A state at a charge of 0 isn't counted, since some of the charge is in a band. If it is counted, then by HSE06's own states, at +1 and 0, (+1/0) lies 0.17 eV inside the conduction band. The energy of an electron in a wide orbital depends on the cell. At its one k-point, the perfect crystal's lowest empty level lies 0.45 eV above the conduction-band bottom, and the electron gains up to 0.15 eV by exchange with itself.", "Places off the site weren't searched at a charge of +1, and so small an ion may lie lower at one. Only the nearest neighbours are listed, so longer bonds may be left out.", "The remaining notes are on the crystal's structure and ground state.", "Learned potentials relaxed some other structures of this formula and put them higher, and DFT didn't calculate them, so one may still be lower."]}, "run_times": {"this_property": ["Our DFT code, r²SCAN single point (9 atoms, 80 k-points): 3 s on 4 vCPUs (AMD EPYC 9R45).", "Our DFT code, HSE06 single point with band energies (9 atoms, 80 k-points, bands at 1 k-point): 21 s on 16 vCPUs (AMD EPYC).", "Our DFT code, r²SCAN single point with band energies (9 atoms, 150 k-points, bands at 4 k-points): 7 s on 4 vCPUs (AMD EPYC).", "Our DFT code, r²SCAN DFPT Γ-point phonons, permittivity and Born charges with their ground state (9 atoms, 5×5×5 k-mesh, further k-points of its own for the field's response): 19 s on 16 vCPUs (AMD EPYC).", "pydefect, finite-size charge corrections, 10 runs: 2 to 3 s each on 4 vCPUs, summing to 23 s.", "Its runs, timed or not, include those on the perfect crystal, and the semilocal search for the defect's structures."]}}